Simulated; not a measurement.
{"film": "amorphous In–Ga oxide (In:Ga = 1:1)", "defect": "an oxygen vacancy", "series": "Oxygen vacancies in amorphous In–Ga oxide (In:Ga = 1:1), from site to site", "method": "Plane-wave PAW DFT in our DFT code, at the one k-point (¼, ¼, ¼) and at the film's own fixed lattice. r²SCAN found the structures, with the middle of a smooth cutoff at 330 eV in the searches and then at 540 eV. HSE06, DD-PBE0 and HISS are single points at those structures, at 510 eV. DD-PBE0 has 1/ε∞ = 0.275 of exact exchange, by the film's calculated ε∞, and HISS is a double range-separated hybrid. An even number of electrons was relaxed without spin, and then tested for a lower magnetic state in r²SCAN, but in the hybrids only at saddles with a narrow gap. \"HSE06, relaxed\" is no single point, but has each structure converged again in HSE06. At each charge DFT relaxed starting structures about the site, and for a full shell that stayed there a learned potential proposed more. The lowest form at the site was taken, which needn't be the lowest in the cell. Where hops were searched, it then settled, step by step, into any lower minimum that it reaches with its electrons kept, either over less than 0.2 eV or, if that minimum is no hop away, by a way no higher than its lowest hop. Values are for the settled form unless they say otherwise. A vacancy lies at that O site of the perfect film which is left over when all O are matched to those by the least movement, so it can move while trapped electrons stay on some of the same metals. An ionised one often settles at another site, and its main level then includes that move. Annealing, which wasn't done, would let an ionised one find lower sites and the glass close up further about it, and so raise its levels. A formation energy has the Fermi level at the conduction edge, counts O from ½O₂ and H from ½H₂ at rest, and has Kumagai and Oba's correction for a charge's images. A level (q/q′) is the Fermi level at which those charges tie. Levels are counted from the same method's conduction edge in the perfect cell, with its atoms at rest, so a negative one is in the gap and a positive one in the band. That edge is at Γ, from a 2×2×2 mesh. Electrons that spread over more than a quarter of the atoms are the band's, and give no value. Atoms' shares and charges, lengths and harmonic wavenumbers are r²SCAN's. A free energy adds the ideal gas and three modes for each atom that comes or goes, and no other change in the film's vibrations or edges. To see whether the glass itself had relaxed, each full shell's form was undone, with any missing O put back in the best of up to 25 holes. A form one hop away wasn't, and may include such a gain. It's the end of one of the lowest few hops, and others may end lower. In, Ga and Zn count as bonded to O within 2.65, 2.35 and 2.5 Å, and to H within 2.45, 2.2 and 2.25. A bond to O is broken or made if it passes that by 0.15 Å on both sides. Coordinates are in Å from the O, the vacant site, the H or the middle of two H.", "film's_making": "The film is modelled by 8 cubic, periodic and stoichiometric cells of 180 atoms, with no surface and no hydrogen of their own. A learned potential cooled each from a melt, at 10 K/ps from 1,900 to 700 K, at no pressure. r²SCAN relaxed the cells to zero pressure, though a cube keeps a shear stress of about 1 GPa, and aged them: it put a vacancy (neutral, and +2) or a proton at each O, or a hydride beside each metal atom, relaxed, undid that and relaxed again, and kept any form that was over 0.04 eV lower with no O–O or metal–metal bond. A wider search can still find lower ones. A sputtered or ALD film isn't made so, and its structure may differ.", "known_errors": "At 34 sites r²SCAN's search was repeated with twice the effort and another seed. Of their 60 forms, 49 kept their energy within 0.05 eV. Seven came out lower, by up to 0.4 eV (about 30% of r²SCAN's gap), and four higher, by up to 0.75. Forms in five compositions were relaxed again in cells eight times as large, in r²SCAN at the lower cutoff and with no new search. Some bare vacancies then gave their electrons to the band, and fell by 0.4 to 1.5 eV (30% of r²SCAN's gap or more), so the small cell can hold forms that a film wouldn't. They were all three neutral ones whose filled level lay within 0.3 eV of the conduction edge, three of 13 from there to 0.7, and seven of nine at +1 within 0.6, but none of 13 deeper forms. With electrons kept at the defect, 39 levels moved by 0.05 eV (root mean square; 4% of that gap), and 81 formation energies by 0.06, but 20 others, in which more than five atoms move over 0.5 Å, by 0.18 (15%). At the same structures, 16 r²SCAN levels differed in VASP by 0.04 eV, and 40 formation energies by 0.07 (root mean squares; 3 and 5% of the gap). From each method's conduction edge, 29 levels lay on average 0.57 eV higher in r²SCAN than in the RPA with G₀W₀'s edge, and 0.40 higher in HSE06 (19 and 14% of G₀W₀'s gap). DD-PBE0's and HISS's differed from the RPA's by 2 and 5% of it (root mean squares), though their gaps are 17% wider. Where the ionised vacancy barely stays at its site, how far it settles depends on the search. ", "lab_check": "We found no measured thermodynamic level or formation energy of this defect in an amorphous film, so those and their trends with composition are unchecked. In crystalline ZnO, each method makes the vacancy deep, with no stable +1 charge, as is observed. Its filled level's depth there was 32% (1.0 eV) less than its absorption peak's energy in HSE06, which misses our bar of 0.8 eV, and 9 to 11% less in DD-PBE0 and HISS. With no bar set, 53 neutral vacancies' filled levels in amorphous InGaZnO₄ were compared with the mean optical depths of states in two sorts of transistor, which were put down to vacancies only by comparison with DFT. On average HSE06's were 17 and 31% too shallow, DD-PBE0's 36 and 13% too deep, and HISS's within 15%. HSE06's gap of amorphous InGaZnO₄ is 21% under measured ones, and DD-PBE0's and HISS's are 8 to 9% over.", "cell": {"atoms": "In36 Ga36 O108", "side_Å": 13.14, "film's_density_g/cm³": 6.02}, "site": "cell 1, site 163 (Ga3), an O that was chosen at random, apart from its cell's others", "that_O_in_the_perfect_film": {"its_metals_(and_how_many_O_each_has)": "Ga at 1.84 Å (4 O), Ga at 1.88 Å (4 O), Ga at 2.07 Å (5 O)", "Bader_charge_e": -1.31, "electron's_potential_energy_over_the_mean_at_O_eV": 0.05, "atoms_within_3.5_Å_xyz": "O 0.00 0.00 0.00; Ga -0.96 0.47 -1.50; Ga 0.58 1.54 0.91; Ga 1.35 -1.47 -0.52; O 2.65 -0.21 0.38; O 0.46 0.57 -2.64; O 0.01 -2.33 -1.56; O 1.03 -2.40 1.08; O -1.05 2.15 1.67; O 1.31 2.62 -0.41; O -1.71 2.18 -1.24; O 1.35 1.02 2.53; O -2.39 -0.61 -1.85; In 2.00 -0.95 2.24; O -1.80 -1.40 2.23; Ga 1.48 2.05 -2.16; In -2.02 0.62 2.66"}, "cell's_gap_eV": {"r²SCAN": 1.6, "HSE06": 2.63, "DD-PBE0": 3.58, "HISS": 3.61, "HSE06, relaxed": 2.66}, "calculated_static_permittivity_in_the_correction": 12.9, "charges": [{"charge": "+2", "starting_structures": "26, of which 3 went to another place or bonding", "has_settled_at_another_O_site": {"its_metals_(and_how_many_O_each_has)": "Ga at 1.83 Å (4 O), Ga at 1.86 Å (4 O), In at 2.13 Å (5 O)", "Bader_charge_e": -1.32, "electron's_potential_energy_over_the_mean_at_O_eV": -0.22}, "from_the_chosen_site_Å": 2.74, "film's_change": {"furthest_move": "O by 1.48 Å", "move_over_0.5_Å": "8 O, 5 In and 5 Ga", "bonds_broken": "8 In–O and 5 Ga–O", "bonds_made": "8 In–O and 5 Ga–O"}, "atoms_within_3.5_Å_xyz": "O 0.06 -0.45 1.40; O -0.29 1.45 -0.44; Ga 0.99 1.10 0.87; Ga -1.68 -0.23 0.69; In -0.29 -0.09 -2.05; O -2.11 -0.46 -1.13; O 2.68 0.79 0.32; Ga 0.81 -2.11 1.86; O 0.19 -2.20 -1.97; O -2.29 1.37 1.41; O 1.64 0.29 -2.57; Ga -1.80 2.63 -0.01; O 0.89 2.19 2.32; O -0.54 -3.08 1.12; O -2.91 -1.59 0.95", "formation_energy_eV": {"r²SCAN": 1.75, "HSE06": 1.88, "DD-PBE0": 2.69, "HISS": 2.89, "HSE06, relaxed": 1.84}, "of_which_the_images'_correction_in_r²SCAN_eV": 0.37, "formation_energy_at_the_chosen_site,_before_it_settles_eV": {"r²SCAN": 2.57, "HSE06": 2.68, "DD-PBE0": 3.52, "HISS": 3.79, "HSE06, relaxed": 2.71}}, {"charge": "+1", "starting_structures": "4, of which 2 gave electrons to the conduction band", "trapped_electrons": {"of_the_highest_filled_level": "Ga with 3 O has 34% (and gains 0.47 e)"}, "film's_change": {"furthest_move": "Ga by 0.77 Å", "move_over_0.5_Å": "1 Ga", "bonds_made": "1 Ga–O"}, "trapped_electrons'_Kohn–Sham_level_eV": {"r²SCAN": -0.29, "HSE06": -0.64, "DD-PBE0": -1.43, "HISS": -1.06, "HSE06, relaxed": -0.83}, "formation_energy_eV": {"r²SCAN": 3.93, "HSE06": 3.98, "DD-PBE0": 4.44, "HISS": 4.77, "HSE06, relaxed": 4.0}, "of_which_the_images'_correction_in_r²SCAN_eV": 0.11}, {"charge": "0", "starting_structures": "30, of which 9 gave electrons to the conduction band", "trapped_electrons": {"of_the_highest_filled_level": "Ga with 3 O has 24% (and gains 0.68 e), Ga with 3 O has 18% (and gains 0.51 e)", "closest_of_those_metals": "Ga–Ga at 2.50 Å, against 3.06 in the perfect film"}, "film's_change": {"furthest_move": "O by 0.46 Å"}, "atoms_within_3.5_Å_xyz": "Ga -0.85 0.50 -1.15; Ga 0.39 1.47 0.80; Ga 1.59 -1.85 -0.60; O 2.51 -0.34 0.16; O 0.42 0.56 -2.52; O 0.95 -2.42 1.05; O 0.10 -2.34 -1.56; O 1.31 1.01 2.39; O -2.27 -0.57 -1.75; O 1.29 2.63 -0.40; O -1.13 2.21 1.72; In 1.94 -0.94 2.15; O -1.76 2.23 -1.24; O -1.79 -1.35 2.21; Ga 1.47 2.05 -2.14; In -2.07 0.66 2.70", "trapped_electrons'_Kohn–Sham_level_eV": {"r²SCAN": -0.95, "HSE06": -1.54, "DD-PBE0": -2.39, "HISS": -2.12, "HSE06, relaxed": -1.6}, "formation_energy_eV": {"r²SCAN": 3.9, "HSE06": 3.72, "DD-PBE0": 3.77, "HISS": 4.12, "HSE06, relaxed": 3.72}}], "level_(+2/0)_from_the_conduction_edge_eV": {"r²SCAN": 1.07, "HSE06": 0.92, "DD-PBE0": 0.54, "HISS": 0.61, "HSE06, relaxed": 0.94}, "stable_charge_at_the_conduction_edge,_before_any_hop": {"r²SCAN": "+2", "HSE06": "+2", "DD-PBE0": "+2", "HISS": "+2", "HSE06, relaxed": "+2"}, "those_methods_agree_on_it": true, "levels_with_every_charge_at_the_chosen_site_eV": {"(+2/0)": {"r²SCAN": 0.67, "HSE06": 0.52, "DD-PBE0": 0.13, "HISS": 0.16, "HSE06, relaxed": 0.5}, "(+2/+1)": {"r²SCAN": 1.36, "HSE06": 1.29, "DD-PBE0": 0.92, "HISS": 0.98, "HSE06, relaxed": 1.29}, "(+1/0)": {"r²SCAN": -0.03, "HSE06": -0.26, "DD-PBE0": -0.66, "HISS": -0.65, "HSE06, relaxed": -0.29}}, "correlation_energy_U_there,_the_second_electron's_level_less_the_first's_eV": {"r²SCAN": -1.39, "HSE06": -1.55, "DD-PBE0": -1.58, "HISS": -1.63, "HSE06, relaxed": -1.58}, "notes": ["At charge +2, it settled further once its search was pooled with another in this cell.", "At charge +2, the film doesn't go back once the defect is undone, but in r²SCAN stays 0.12 eV over where it began.", "At charge +1, in r²SCAN, the highest filled level lies over the conduction edge or within 0.6 eV of it, so in a larger cell the band may take its electrons."], "note_on_the_runs": "A run of rough relaxations has up to four, with the time of all and the steps of the longest.", "run_times": ["rough r²SCAN relaxations of a search, in our DFT code, 34 runs (179 to 180 atoms): 55 to 715 s each on 8 vCPUs (AMD EPYC, Intel Xeon).", "relaxations with a learned potential, and not DFT, 2 runs (179 atoms): 8 s each on one shared H100.", "rough r²SCAN relaxations of a search, in our DFT code, 8 runs (179 to 180 atoms): 212 to 1,367 s each on 4 vCPUs (AMD EPYC, AMD EPYC 9755).", "r²SCAN relaxation and single point, in our DFT code, 5 runs (179 to 180 atoms): 316 to 403 s each on 8 vCPUs (AMD EPYC, AMD EPYC 9755).", "single points in HSE06, DD-PBE0, HISS, with the search for lower states, in our DFT code (179 atoms): 39 s on one H100.", "HSE06 relaxation and single point, in our DFT code (179 atoms): 26 s on one H100.", "single points in HSE06, DD-PBE0, HISS, with the search for lower states, in our DFT code, 4 runs (179 to 180 atoms): 38 to 87 s each on one H200.", "HSE06 relaxation and single point, in our DFT code, 4 runs (179 to 180 atoms): 20 to 43 s each on one H200.", "the molecule O₂ in each method, in our DFT code (2 atoms): 256 s on 8 vCPUs (AMD EPYC).", "r²SCAN force constants by finite differences, in our DFT code (180 atoms): 345 s on 8 vCPUs (AMD EPYC).", "rough r²SCAN relaxations of a search, in our DFT code (180 atoms): 9 s on one H200.", "r²SCAN relaxation and single point, in our DFT code (180 atoms): 14 s on one H200.", "single points in r²SCAN, HSE06, DD-PBE0, HISS, with the search for lower states, in our DFT code (180 atoms): 132 s on one H200.", "single points in HSE06, with the search for lower states, in our DFT code (180 atoms): 41 s on one H200."]}